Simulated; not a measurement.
{"material": "amorphous SiO₂/largely crystalline HfO₂ with an oxide layer of B", "family": "dipole layers between amorphous silica and largely crystalline hafnia", "design": {"dopant": "B", "codopant": null, "share": 50}, "added_cations_1e14_per_cm2": {"B": 7.26}, "method": "Learned potentials made this structure. NEP89 quenched the two films, and PET-MAD relaxed them, and then, with every mass set to 25 u, melted the middle of the stack at 5000 K, held it at 3200 K for 4.5 ps, cooled it to 1400 K in 9 ps and then to 100 K, and relaxed it. r²SCAN at 500 eV (PAW, Γ point, dipole correction) then relaxed it for up to 12 steps, towards 0.12 eV/Å. Atoms tagged 0 stayed where the potentials put them, and those tagged 2 moved as one body. A threshold shift is the vacuum step of a blank, which is the same stack with a layer of HfO₂, less this stack's.", "check_against_measurements": "This method missed its check: for six elements, differences between mean shifts were 0.32 V off, where 0.25 was allowed and predicting no change gives 0.44. That supports a large change's direction, and not its size. The other quantities are unchecked. No measured shift was compared for B.", "limits": "There is no silicon channel, gate metal or fixed charge, and the layer was put at the interface by hand. The potentials have no explicit long-range electrostatics. PET-MAD's energies favour large dipoles more than r²SCAN's do, so it probably exaggerates differences between layers. The slab's free faces can set its gap.", "note": "This is one small glass. Its step scatters by about 0.8 V from glass to glass, so only the mean of many is a prediction. A state's shares are as the DFT code divides it among the atoms, and another division would give other shares.", "caution": "Some of these results are doubtful; see the notes after them.", "zero_of_the_shifts": "The blank only adds HfO₂ to HfO₂, which should shift nothing, yet its vacuum step lies 0.26 ± 0.05 V from that of the stack with no layer, for an unknown cause. So the zero of these shifts is unsure by about that much, and those from the blank were mostly more negative than the measured ones. This layer's mean shift is negative from the blank and positive from the stack with no layer, so the calculation doesn't show which way it moves a threshold.", "threshold_shift_of_all_cells_V": {"mean": -0.07, "standard_error": 0.08, "cells": 127, "mean_from_the_stack_with_no_layer": 0.189}, "r2SCAN": {"vacuum_step_hafnia_less_silica_eV": -0.998, "slab_gap_eV": 4.064, "highest_filled_state_shares": {"Si": 0.0, "O": 0.96, "Hf": 0.04, "B": 0.0}, "lowest_empty_state_shares": {"Si": 0.0, "O": 0.38, "Hf": 0.6, "B": 0.02}, "threshold_shift_V": -0.781, "largest_force_left_eV_per_angstrom": 0.107, "dopants": {"B": {"effective_coordination_number": 3.05, "oxygen_bond_angstrom": 1.384, "share_of_its_oxygens_on_Si": 0.17, "share_of_its_oxygens_on_Hf": 0.83}}, "Si_O_Si_bridges": 44, "oxygens_on_one_Si": 8, "O_O_bonds": 0}, "structure_from_the_learned_potentials": {"cell_angstrom": [10.5, 10.5, 29.0], "elements": "Si O O Si O O O O O O O O O O Si O O O O Si O Si O Si O O O Si O O Si O Si Si O O O O O Si O O Si Si Si Si Si O O O O O O Si Si O O O Si Si Si Si O O O O O O Si Si O O O O O Hf O O Hf Hf O O O Hf Hf O Hf O Hf O O Hf O O O O O O O O O O Hf Hf O Hf O Hf Hf Hf O O Hf O O O O O O O O Hf O O O O O O Hf O O Hf O Hf Hf O Hf O Hf Hf Hf O O O O B B O B O O O O B O B B O O O O O B B", "tags": "01100000110010110111111101010010011001101110101111100110110000110000011012222112121222122211122222122121112111112111221112112121122211112221212211111111111111111111", "positions_angstrom": [[5.218, 5.362, 8.056], [10.324, 5.217, 10.069], [8.128, 3.83, 9.029], [4.324, 3.213, 6.167], [1.137, 1.319, 5.982], [6.629, 0.207, 6.185], [0.399, 10.289, 8.137], [4.559, 6.758, 7.497], [1.836, 6.532, 11.027], [3.663, 2.251, 11.939], [2.836, 3.386, 5.525], [2.194, 7.564, 6.713], [0.791, 8.728, 10.254], [7.838, 1.337, 8.302], [1.465, 2.702, 9.391], [2.119, 3.99, 10.146], [4.456, 1.588, 6.296], [8.804, 9.062, 9.558], [7.367, 7.548, 11.342], [7.629, 1.087, 12.092], [5.44, 5.44, 9.657], [4.624, 9.659, 9.452], [4.016, 10.385, 10.742], [5.009, 2.711, 12.683], [0.028, 6.51, 5.564], [9.813, 7.027, 11.655], [10.154, 7.907, 7.718], [0.782, 7.686, 11.512], [5.563, 3.87, 5.291], [4.366, 4.037, 7.589], [2.938, 0.918, 11.38], [4.326, 9.26, 6.344], [7.028, 4.199, 5.992], [9.635, 4.31, 8.942], [7.587, 10.031, 11.729], [3.38, 8.829, 8.709], [7.637, 2.713, 6.201], [6.019, 8.919, 9.832], [7.674, 3.606, 13.881], [1.472, 2.885, 6.261], [1.232, 8.241, 12.942], [7.642, 5.068, 11.192], [8.334, 6.4, 11.872], [0.607, 7.782, 6.394], [1.208, 5.06, 10.922], [0.201, 0.11, 6.515], [7.493, 8.929, 10.533], [5.373, 4.182, 12.085], [2.666, 7.202, 18.015], [6.135, 1.574, 12.433], [6.215, 9.082, 14.939], [1.792, 2.91, 7.853], [9.182, 0.542, 6.204], [6.196, 4.45, 10.705], [7.601, 2.389, 9.495], [9.522, 5.233, 7.614], [6.148, 2.944, 9.997], [1.927, 1.382, 10.177], [10.381, 8.952, 8.95], [7.81, 1.194, 6.7], [5.103, 0.162, 6.737], [3.623, 8.076, 7.283], [10.354, 2.863, 9.232], [8.225, 5.3, 15.831], [5.194, 0.178, 8.345], [0.514, 9.245, 5.68], [6.644, 5.122, 7.288], [0.252, 3.848, 5.788], [9.777, 5.136, 6.027], [7.48, 5.161, 14.413], [0.909, 4.508, 12.422], [8.309, 4.967, 5.305], [0.295, 4.339, 20.006], [5.412, 8.396, 21.885], [5.413, 5.676, 21.7], [1.915, 6.931, 23.282], [1.914, 5.677, 21.7], [5.957, 5.871, 18.383], [8.487, 1.902, 16.982], [5.41, 1.676, 23.274], [7.112, 4.122, 20.127], [3.66, 0.382, 23.638], [3.89, 6.047, 16.352], [7.161, 9.513, 22.17], [0.162, 4.268, 22.188], [1.909, 3.151, 21.892], [4.166, 6.466, 14.457], [7.158, 2.823, 23.708], [8.909, 1.676, 23.276], [8.911, 3.154, 21.895], [7.112, 9.87, 19.953], [6.817, 9.491, 16.781], [0.17, 1.337, 17.034], [7.161, 8.077, 23.704], [1.905, 0.427, 21.687], [8.916, 5.682, 21.706], [8.908, 0.429, 21.687], [1.914, 8.398, 21.884], [4.281, 8.44, 13.69], [0.159, 2.822, 23.709], [5.41, 0.425, 21.686], [2.712, 2.285, 16.358], [3.661, 4.266, 22.18], [1.873, 5.479, 19.477], [8.335, 5.738, 18.17], [8.946, 0.11, 19.594], [3.663, 8.079, 23.703], [5.257, 0.174, 19.57], [2.271, 9.418, 14.118], [4.809, 1.679, 15.885], [4.479, 3.432, 17.236], [3.576, 9.576, 19.961], [5.412, 6.929, 23.283], [2.256, 0.218, 12.639], [2.698, 7.862, 15.615], [8.464, 10.401, 17.58], [7.158, 0.381, 23.643], [3.665, 5.634, 23.655], [4.227, 10.464, 14.847], [7.162, 7.752, 17.58], [8.302, 1.819, 10.825], [3.662, 9.514, 22.166], [8.915, 2.037, 19.083], [5.201, 10.216, 17.579], [7.163, 5.634, 23.66], [9.738, 4.02, 17.368], [8.913, 8.4, 21.892], [0.112, 9.682, 20.002], [8.92, 4.06, 19.398], [5.412, 3.15, 21.889], [0.17, 5.635, 23.664], [1.908, 1.676, 23.275], [1.093, 10.444, 15.336], [5.388, 4.073, 19.063], [0.738, 3.166, 16.239], [5.382, 2.029, 19.204], [0.163, 9.516, 22.168], [0.157, 0.381, 23.644], [8.915, 6.932, 23.289], [1.822, 8.796, 19.195], [7.161, 4.268, 22.186], [9.357, 2.586, 15.24], [3.659, 2.823, 23.704], [0.166, 8.078, 23.702], [6.777, 1.254, 16.091], [4.986, 9.349, 14.457], [3.052, 7.073, 16.704], [2.086, 4.128, 17.644], [7.09, 6.489, 18.071], [4.804, 2.755, 14.303], [8.318, 6.136, 13.456], [8.561, 1.438, 13.379], [5.947, 5.642, 14.439], [8.37, 4.72, 17.057], [1.384, 9.852, 17.609], [3.125, 3.358, 17.145], [0.888, 0.169, 16.654], [3.657, 4.555, 19.948], [1.236, 4.157, 14.694], [2.866, 5.387, 13.508], [0.891, 7.122, 19.668], [7.466, 3.623, 17.483], [1.692, 4.695, 13.529], [8.537, 2.578, 14.12]]}, "structure_after_r2SCAN": {"cell_angstrom": [10.5, 10.5, 29.0], "elements": "Si O O Si O O O O O O O O O O Si O O O O Si O Si O Si O O O Si O O Si O Si Si O O O O O Si O O Si Si Si Si Si O O O O O O Si Si O O O Si Si Si Si O O O O O O Si Si O O O O O Hf O O Hf Hf O O O Hf Hf O Hf O Hf O O Hf O O O O O O O O O O Hf Hf O Hf O Hf Hf Hf O O Hf O O O O O O O O Hf O O O O O O Hf O O Hf O Hf Hf O Hf O Hf Hf Hf O O O O B B O B O O O O B O B B O O O O O B B", "tags": "01100000110010110111111101010010011001101110101111100110110000110000011012222112121222122211122222122121112111112111221112112121122211112221212211111111111111111111", "positions_angstrom": [[5.218, 5.362, 8.056], [10.265, 5.186, 10.077], [8.09, 3.835, 9.046], [4.324, 3.213, 6.167], [1.137, 1.319, 5.982], [6.629, 0.207, 6.185], [0.399, 10.289, 8.137], [4.559, 6.758, 7.497], [1.742, 6.457, 11.123], [3.536, 2.183, 11.988], [2.836, 3.386, 5.525], [2.194, 7.564, 6.713], [0.722, 8.638, 10.286], [7.838, 1.337, 8.302], [1.423, 2.674, 9.382], [2.044, 3.941, 10.194], [4.456, 1.588, 6.296], [8.79, 9.066, 9.553], [7.331, 7.529, 11.315], [7.534, 1.07, 12.092], [5.398, 5.426, 9.663], [4.608, 9.669, 9.456], [3.963, 10.382, 10.737], [4.892, 2.649, 12.701], [0.028, 6.51, 5.564], [9.72, 6.909, 11.76], [10.154, 7.907, 7.718], [0.668, 7.607, 11.562], [5.563, 3.87, 5.291], [4.366, 4.037, 7.589], [2.838, 0.857, 11.385], [4.326, 9.26, 6.344], [7.028, 4.199, 5.992], [9.6, 4.295, 8.931], [7.561, 10.012, 11.74], [3.38, 8.829, 8.709], [7.637, 2.713, 6.201], [5.998, 8.936, 9.843], [7.45, 3.597, 13.908], [1.472, 2.885, 6.261], [1.079, 8.184, 12.995], [7.533, 5.02, 11.256], [8.204, 6.357, 11.939], [0.607, 7.782, 6.394], [1.111, 4.988, 10.977], [0.201, 0.11, 6.515], [7.478, 8.921, 10.528], [5.24, 4.112, 12.073], [2.36, 7.141, 18.082], [6.021, 1.525, 12.406], [5.942, 8.98, 15.081], [1.792, 2.91, 7.853], [9.182, 0.542, 6.204], [6.103, 4.406, 10.72], [7.56, 2.388, 9.491], [9.522, 5.233, 7.614], [6.092, 2.926, 9.967], [1.853, 1.34, 10.167], [10.381, 8.952, 8.95], [7.81, 1.194, 6.7], [5.103, 0.162, 6.737], [3.623, 8.076, 7.283], [10.315, 2.84, 9.186], [7.923, 5.219, 15.928], [5.194, 0.178, 8.345], [0.514, 9.245, 5.68], [6.644, 5.122, 7.288], [0.252, 3.848, 5.788], [9.777, 5.136, 6.027], [7.23, 5.136, 14.481], [0.745, 4.406, 12.453], [8.309, 4.967, 5.305], [-0.047, 4.21, 20.13], [5.055, 8.255, 22.009], [5.056, 5.536, 21.824], [1.558, 6.79, 23.406], [1.557, 5.537, 21.824], [5.602, 5.73, 18.501], [8.219, 1.803, 17.079], [5.053, 1.535, 23.398], [6.779, 3.98, 20.243], [3.303, 0.242, 23.762], [3.539, 5.911, 16.418], [6.804, 9.373, 22.294], [-0.195, 4.128, 22.312], [1.552, 3.01, 22.016], [3.906, 6.411, 14.557], [6.801, 2.682, 23.832], [8.552, 1.535, 23.4], [8.554, 3.013, 22.019], [6.768, 9.753, 20.067], [6.52, 9.394, 16.923], [-0.101, 1.275, 17.054], [6.804, 7.937, 23.828], [1.548, 0.287, 21.811], [8.558, 5.541, 21.83], [8.551, 0.288, 21.811], [1.556, 8.257, 22.008], [4.049, 8.391, 13.747], [-0.198, 2.682, 23.833], [5.053, 0.284, 21.81], [2.424, 2.279, 16.329], [3.304, 4.125, 22.304], [1.522, 5.337, 19.608], [7.987, 5.641, 18.282], [8.604, 0.002, 19.718], [3.306, 7.939, 23.827], [4.909, 0.04, 19.693], [2.077, 9.391, 14.161], [4.557, 1.639, 15.928], [4.181, 3.31, 17.364], [3.22, 9.452, 20.076], [5.055, 6.789, 23.407], [2.13, 0.13, 12.622], [2.53, 7.843, 15.699], [8.176, 10.305, 17.693], [6.801, 0.24, 23.767], [3.308, 5.494, 23.779], [4.0, 10.418, 14.908], [6.784, 7.639, 17.715], [8.223, 1.819, 10.842], [3.305, 9.373, 22.29], [8.618, 1.924, 19.186], [4.906, 10.119, 17.696], [6.806, 5.494, 23.784], [9.442, 3.95, 17.475], [8.556, 8.26, 22.016], [-0.246, 9.546, 20.11], [8.58, 3.953, 19.499], [5.055, 3.009, 22.013], [-0.187, 5.494, 23.788], [1.551, 1.535, 23.399], [0.883, 10.364, 15.406], [5.039, 3.944, 19.222], [0.437, 3.138, 16.299], [5.046, 1.898, 19.36], [-0.194, 9.375, 22.292], [-0.2, 0.24, 23.768], [8.558, 6.792, 23.413], [1.481, 8.693, 19.277], [6.804, 4.127, 22.31], [9.055, 2.557, 15.337], [3.302, 2.683, 23.828], [-0.191, 7.938, 23.826], [6.493, 1.163, 16.194], [4.741, 9.278, 14.547], [2.774, 6.997, 16.788], [1.789, 4.027, 17.749], [6.728, 6.366, 18.186], [4.678, 2.677, 14.328], [8.057, 6.141, 13.53], [8.411, 1.452, 13.405], [5.688, 5.592, 14.509], [8.065, 4.633, 17.161], [1.061, 9.792, 17.708], [2.827, 3.287, 17.207], [0.623, 0.1, 16.718], [3.3, 4.405, 20.091], [0.892, 4.182, 14.767], [2.632, 5.3, 13.62], [0.581, 7.003, 19.763], [7.183, 3.514, 17.585], [1.442, 4.635, 13.609], [8.303, 2.568, 14.176]]}, "notes_on_the_results": {"known_limit": "The melt's height was fixed by an assumed volume for each oxide, mostly near its crystal's, so the added thickness largely repeats that input, and says little about which volumes suit a glass. Also, the blank's own HfO₂ opens about two Si–O–Si bridges a cell, and leaves about four more oxygens on one Si, so a gain in bridges against the blank needn't mean that a layer makes any. "}, "run_times": ["melt and quench of 2 cells with the learned potential PET-MAD, 64 runs (164 atoms): 2,351 to 4,803 s each on 4 vCPUs (AMD EPYC, Intel Xeon).", "r²SCAN relaxation, 128 runs (164 atoms): 96 to 655 s each on 16 vCPUs (AMD EPYC, Intel Xeon).", "HSE06 single point, 4 runs (164 atoms): 414 to 902 s each on 16 vCPUs (AMD EPYC, Intel Xeon)."]}